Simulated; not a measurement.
{"formula": "Ag2InBSe4", "space_group": "I-4", "property": "surface energy and band edges", "of": {"face": "(1 0 2)", "terminations": ["half a plane of Se, with Se at 1.36 Å beneath it as cut", "half a plane of Se, with Ag2InBSe2 at 0.31 Å beneath it as cut"]}, "method": {"name": "r²SCAN on a slab", "program": "dft"}, "notes": ["The cut leaves half of one plane on each side, and a face that ends in a whole plane can have very different values.", "The cut breaks 5.3 Ag–Se (2.62 to 2.71 Å), 2.6 In–Se (2.61 Å) and 1.6 B–Se (2.08 Å) bonds per nm², for the two new faces together.", "The slab's two sides differ, so its energy and stress are their means, and any pair of numbers is in the order of the terminations.", "The slab is bare and stoichiometric. A learned potential (PET-OMat) chose its cut.", "The remaining notes are on the crystal's structure and ground state.", "r²SCAN puts Cu's and Ag's filled d levels too high, so such a compound's gap is typically 0.6 to 1.1 eV too narrow, and can close."], "caution": "Some of these results are doubtful; see the notes after them.", "structure": {"cell": {"a": 5.929, "c": 10.691}, "sites": [["Ag", "2a", 0, 0, 0], ["Ag", "2c", 0, 0.5, 0.25], ["In", "2b", 0, 0, 0.5], ["B", "2d", 0, 0.5, 0.75], ["Se", "8g", 0.2073, 0.2938, 0.8573]], "relaxed_in": "r²SCAN", "starting_structure": "a calculated one, made by putting other elements into a structure from the Materials Project or the Crystallography Open Database and relaxing it with the learned potential PET-OMat", "slab": {"atoms": 144, "thickness_A": 17.9, "surface_cell": {"a": 5.93, "b": 31.93, "gamma": 90.0}}}, "values": {"mean_surface_energy_J_per_m2": null, "ionisation_energy_eV": null, "electron_affinity_eV": null}, "ground_state": {"method": "r²SCAN", "program": "dft", "energy_above_hull_meV_per_atom": 32, "magnetic_order": "none"}, "notes_on_the_results": {"notes": ["As cut, the slab has an electric field inside, from a polar cut or from charge that passes between its sides, and it wasn't relaxed. Another termination of this face needn't have one. Such a field tilts a slab's levels, and makes its energy depend on its thickness. So its figures are unreliable, and none is given as a value."], "on_the_method": {"known_error": "None applies, since it gives no value."}}, "run_times": {"this_property": ["The learned potential PET-OMat, first guess at the structure, which DFT may not use (8 atoms): 12 s on 4 vCPUs (AMD EPYC).", "The learned potential PET-OMat, screening and relaxations of candidate slabs, 3 runs (at most 128 atoms): from 2.2 min (1 face) to 9.1 min (13 faces) on 16 vCPUs (AMD EPYC), summing to 14 min.", "r²SCAN single point, 14 runs: from 23 s (16 atoms, 85 k-points) to 15 min (144 atoms, 20 k-points, cell with vacuum) on 16 vCPUs (AMD EPYC), summing to 33 min.", "r²SCAN single point, 5 runs: from 49 s (8 atoms, 225 k-points) to 63 s (24 atoms, 9 k-points, cell with vacuum) on 4 vCPUs (AMD EPYC), summing to 4.9 min.", "r²SCAN relaxation in a fixed cell, 6 runs (cell with vacuum): from 43 s (24 atoms, 16 k-points, 5 steps) to 3.1 min (72 atoms, 8 k-points, 7 steps) on 16 vCPUs (AMD EPYC), summing to 8.9 min.", "r²SCAN single point with band energies, 3 runs (cell with vacuum): from 88 s (32 atoms, 25 k-points, bands at 29 k-points) to 4.1 min (72 atoms, 10 k-points, bands at 22 k-points) on 16 vCPUs (AMD EPYC), summing to 8.0 min.", "r²SCAN single point with band energies, 2 runs (8 atoms, bands at 1 k-point): 12 s (75 k-points) and 15 s (5×5×5 k-mesh) on 4 vCPUs (AMD EPYC).", "HSE06 single point with band energies (8 atoms, 75 k-points, bands at 1 k-point): 33 s on 16 vCPUs (AMD EPYC).", "HSE06 single point, 2 runs (24 atoms, 9 k-points, cell with vacuum): 6.7 to 11 min each on 16 vCPUs (AMD EPYC).", "HSE06 single point (48 atoms, 6 k-points, cell with vacuum): 38 min on 32 vCPUs (AMD EPYC).", "Together these used 42 vCPU-hours.", "These runs were for 4 cuts of its faces together."]}}